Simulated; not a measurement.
{"formula": "ZnGaCrO4", "space_group": "Imma", "property": "dielectric response", "method": {"name": "r²SCAN+U (U = 1 eV on Cr) finite displacements for the vibrations and the Born charges, by forces and Berry phases, and HSE06 perturbation theory for the electronic permittivity, at 0 K, in its magnetic order and averaged over that order's domains", "program": "dft", "known_error": "In our tests of this method on magnetic insulators in which HSE06 gave a value, most of them with a U, the electronic permittivity was typically 5% from the measured one (12 crystals, whose mean errors reached 10%), and the static one typically 7% (15, many measured at room temperature, whose mean errors reached 21%)."}, "notes": ["The indices and the reflectance, at normal incidence, hold well below the gap and above the vibrations, and the polarisability is by Clausius and Mossotti's relation. A single permittivity is a mean over directions, and the single index and the reflectance follow from the mean electronic permittivity. The principal indices are listed lowest first, and the birefringence is their spread.", "Tensors have x along a and y in the plane of a and b, and a Born tensor is that of the atom at its site's listed position, with a row for each direction of the field. An element's sites are numbered in the structure's order.", "The listed frequencies are harmonic, at Γ and transverse, with each degenerate set given once. Stability away from Γ wasn't calculated.", "The remaining notes are on the crystal's structure and ground state.", "In our tests on oxides, the gap in r²SCAN with a U missed measured ones by 0.5 eV on average, and was about as often too wide as too narrow.", "r²SCAN+U can choose the wrong magnetic order, or give one to a crystal that really has none."], "caution": "Some of these results are doubtful; see the notes after them.", "values": {"static_permittivity": 9.82, "electronic_permittivity": 4.0, "ionic_permittivity": 5.81, "refractive_index": 2.0, "principal_refractive_indices": [1.976, 2.0, 2.026], "birefringence": 0.051, "reflectance_below_the_gap": 0.111, "electronic_polarisability_Å3_per_formula_unit": 8.64, "static_permittivity_tensor": [[9.48, 0, 0], [0, 10.2, 0], [0, 0, 9.73]], "electronic_permittivity_tensor": [[3.9, 0, 0], [0, 4.11, 0], [0, 0, 4.0]], "born_charges_e": [{"site": "Zn", "mean": 2.29, "tensor": [[2.39, 0, 0], [0, 2.18, 0], [0, 0, 2.31]]}, {"site": "Ga", "mean": 3.12, "tensor": [[3.38, 0, 0.71], [0, 2.85, 0], [0.78, 0, 3.14]]}, {"site": "Cr", "mean": 2.89, "tensor": [[2.27, 0, 0], [0, 3.53, 0.55], [0, 0.49, 2.87]]}, {"site": "O1", "mean": -2.08, "tensor": [[-1.83, 0, 0], [0, -2.06, 0.09], [0, 0.13, -2.34]]}, {"site": "O2", "mean": -2.07, "tensor": [[-2.18, 0, 0.1], [0, -2.21, 0], [0.05, 0, -1.81]]}], "infrared_active_frequencies_cm-1": [150, 171, 176, 182, 187, 249, 327, 337, 350, 399, 413, 431, 476, 480, 483, 529, 569, 585, 600, 671], "permittivity_that_each_adds": [0.1, 0.08, 0.14, 0.36, 0.08, 0.11, 0.68, 0.37, 0.03, 0.47, 0.45, 0.71, 0.32, 0.75, 0.64, 0.03, 0.11, 0.16, 0.24, 0.0], "other_optical_frequencies_cm-1": [157, 180, 182, 184, 276, 338, 352, 396, 399, 444, 448, 481, 495, 502, 523, 597, 602, 608, 695], "highest_polar_longitudinal_frequency_cm-1": 708}, "structure": {"cell": {"a": 5.895, "b": 5.868, "c": 8.363}, "sites": [["Zn", "4e", 0, 0.25, 0.6248], ["Ga", "4c", 0.25, 0.25, 0.25], ["Cr", "4a", 0, 0, 0], ["O", "8h", 0, 0.023, 0.2383], ["O", "8i", 0.2288, 0.25, 0.0129]], "relaxed_in": "r²SCAN+U (U = 1 eV on Cr)", "starting_structure": "a calculated one from the Alexandria database"}, "ground_state": {"method": "r²SCAN+U", "program": "dft", "energy_above_hull_meV_per_atom": 4, "magnetic_order": "antiferromagnetic"}, "notes_on_the_results": {"notes": ["Those differ slightly, which adds to the error of any difference between the runs, and can by itself fail a check.", "Perturbation theory here doesn't take r²SCAN with spin, so the electronic permittivity is HSE06's, on the same structure. The field's k-mesh was a little too coarse. So HSE06's response is corrected by half of the change that PBEsol+U shows from that mesh to a converged one, since HSE06's electronic permittivity changed by about that share in our tests. Uncorrected, the mean electronic permittivity is 3.98.", "Of the 5.81 that the ions add to the mean permittivity, 0.75 comes from the vibration at 480 cm⁻¹ (kinetic energy 70% O and 30% Cr), 0.71 from that at 431 cm⁻¹ (67% O and 30% Cr) and 0.68 from that at 327 cm⁻¹ (44% Ga, 21% Cr, 18% Zn and 17% O). The lowest vibration that adds 0.1 or more is at 150 cm⁻¹ (75% Ga and 17% Cr), and adds 0.10. The polar vibrations' mean frequency, weighted by what each adds and taken over inverse squares, is 326 cm⁻¹.", "The lowest optical vibration's kinetic energy is 75% Ga and 17% Cr, and the highest one's 100% O.", "The structure's symmetry forbids piezoelectricity.", "For comparison, the crystal was relaxed again and calculated wholly in PBEsol, with a U of 2.8 eV on Cr. Its volume there is 0.1% smaller. Its gap on the k-mesh is then 2.60 eV. That gives a mean electronic permittivity of 4.70 and a static one of 10.5, with the lowest vibration at 145 cm⁻¹. That relaxation, and any run in PBEsol with phonons or Berry phases, count in this record's times, but not in its values."]}, "run_times": {"this_property": ["r²SCAN+U finite-difference Γ-point phonons with their ground state (28 atoms, 32 k-points, spin-polarised): 7.2 min on 16 vCPUs (Intel Xeon).", "r²SCAN+U single point with Berry-phase polarisation, 26 runs (28 atoms, 4×4×4 k-mesh, spin-polarised): 10 to 50 s each on 16 vCPUs (Intel Xeon), summing to 16 min.", "HSE06 single point (28 atoms, 15 k-points, spin-polarised): 36 s on 16 vCPUs (Intel Xeon).", "HSE06 DFPT permittivity and Born charges with their ground state (28 atoms, 15 k-points, spin-polarised): 12 min on 32 vCPUs (Intel Xeon).", "PBEsol+U single point (28 atoms, 32 k-points, spin-polarised): 21 s on 4 vCPUs (AMD EPYC).", "PBEsol+U single point, 2 runs (28 atoms, 160 k-points, spin-polarised): 18 to 20 s each on 16 vCPUs.", "PBEsol+U single point with band energies, 4 runs (28 atoms, 160 k-points, spin-polarised): from 23 s (bands at 31 k-points) to 38 s (bands at 81 k-points) on 16 vCPUs, summing to 2.0 min.", "PBEsol+U DFPT permittivity and Born charges with their ground state (28 atoms, 15 k-points, spin-polarised): 1.8 min on 16 vCPUs (Intel Xeon).", "PBEsol+U DFPT permittivity and Born charges with their ground state (28 atoms, 64 k-points, further k-points of its own for the field's response, spin-polarised): 2.0 min on 16 vCPUs (Intel Xeon).", "PBEsol+U relaxation (28 atoms, 32 k-points, spin-polarised, 5 steps): 16 s on 16 vCPUs (AMD EPYC).", "PBEsol+U DFPT Γ-point phonons, permittivity and Born charges with their ground state (28 atoms, 64 k-points, further k-points of its own for the field's response, spin-polarised): 3.1 min on 16 vCPUs (Intel Xeon).", "Together these used 15 vCPU-hours."]}}